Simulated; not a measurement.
{"formula": "C24H30Cl2N2O6", "space_group": "P-1", "property": "relaxed structure and formation energy", "method": {"name": "r²SCAN+rVV10", "program": "dft", "known_error": "On molecular and organic crystals with hydrogen in our tests, none with a Hubbard U, it put 14 formation energies 0.1 eV per atom below their measured enthalpies, and made volumes 5% too small, on average. Its competing phases and elements may have used any of our builds. Put on one zero, their energies agreed within 0.13 meV per atom in nine of ten, but about one magnetic run in fifty ended in another state."}, "notes": ["The hull is built from a list of measured and predicted phases of these elements, in the same method. Most of those were relaxed by a learned potential and then loosely by DFT, which in a few left the potential's cell as it was.", "The formation energy leaves out zero-point energy, which matters with so much hydrogen, and in our tests those of compounds rich in N–H bonds lay 0.06 to 0.19 eV per atom below their measured enthalpies.", "The cohesive energy is relative to free atoms, and not to free molecules.", "An organic compound can lie far above the hull and still keep, since its bonds change only over high barriers.", "The groups are judged by their atoms' distances, and leave out bonds to metals.", "A label such as C1 counts that element's sites, in the structure's order.", "The formation energy is relative to graphite, H₂ molecules, O₂ molecules, N₂ molecules and Cl₂ molecules.", "Our list of phases has no other structure of this formula, so none was compared.", "In a crystal of molecules, the gap in r²SCAN+rVV10 was typically 35 to 45% narrower than by G₀W₀ in our tests."], "structure": {"cell": {"a": 4.997, "b": 8.067, "c": 15.766, "alpha": 75.39, "beta": 89.38, "gamma": 74.97}, "sites": [["C", "2i", 0.0116, 0.4238, 0.3103], ["C", "2i", 0.0633, 0.4927, 0.5448], ["C", "2i", 0.0847, 0.7692, 0.0551], ["C", "2i", 0.1025, 0.3224, 0.1698], ["C", "2i", 0.1022, 0.0356, 0.753], ["C", "2i", 0.1108, 0.0725, 0.834], ["C", "2i", 0.116, 0.813, 0.1398], ["C", "2i", 0.1352, 0.883, 0.3023], ["C", "2i", 0.1375, 0.4074, 0.4005], ["C", "2i", 0.2178, 0.3262, 0.2567], ["C", "2i", 0.356, 0.7371, 0.1953], ["C", "2i", 0.3649, 0.7709, 0.277], ["H", "2i", 0.0609, 0.436, 0.7253], ["H", "2i", 0.1342, 0.3518, 0.58], ["H", "2i", 0.1712, 0.629, 0.6823], ["H", "2i", 0.2085, 0.2667, 0.4361], ["H", "2i", 0.2084, 0.2218, 0.0709], ["H", "2i", 0.2485, 0.5431, 0.5363], ["H", "2i", 0.2779, 0.946, 0.7332], ["H", "2i", 0.2962, 0.0131, 0.8771], ["H", "2i", 0.3049, 0.188, 0.2935], ["H", "2i", 0.2871, 0.6639, 0.9611], ["H", "2i", 0.3231, 0.4573, 0.3928], ["H", "2i", 0.396, 0.3826, 0.2433], ["H", "2i", 0.5028, 0.693, 0.04], ["H", "2i", 0.4528, 0.2902, 0.6787], ["H", "2i", 0.465, 0.3533, 0.8232], ["O", "2i", 0.1353, 0.601, 0.8602], ["O", "2i", 0.1541, 0.2005, 0.9789], ["O", "2i", 0.2882, 0.2255, 0.1294], ["N", "2i", 0.3111, 0.6952, 0.0188], ["Cl", "2i", 0.1469, 0.9204, 0.4061]], "relaxed_in": "r²SCAN+rVV10", "before_relaxation": {"source": "a measured one from the Crystallography Open Database", "space_group": "P-1", "cell": {"a": 5.084, "b": 8.313, "c": 15.964, "alpha": 77.76, "beta": 89.77, "gamma": 74.35}, "sites": [["C", "2i", 0.0125, 0.4161, 0.3129], ["C", "2i", 0.0618, 0.4956, 0.5439], ["C", "2i", 0.0841, 0.7648, 0.0564], ["C", "2i", 0.1, 0.3166, 0.1728], ["C", "2i", 0.1005, 0.0451, 0.7506], ["C", "2i", 0.1105, 0.0822, 0.8308], ["C", "2i", 0.1119, 0.8059, 0.142], ["C", "2i", 0.1316, 0.8772, 0.3028], ["C", "2i", 0.1347, 0.4042, 0.4013], ["C", "2i", 0.2138, 0.3186, 0.2587], ["C", "2i", 0.3459, 0.7318, 0.1962], ["C", "2i", 0.3542, 0.7671, 0.2769], ["H", "2i", 0.0509, 0.4621, 0.7172], ["H", "2i", 0.1248, 0.3743, 0.5748], ["H", "2i", 0.1488, 0.6298, 0.6807], ["H", "2i", 0.1947, 0.2823, 0.4316], ["H", "2i", 0.2157, 0.2259, 0.0789], ["H", "2i", 0.2241, 0.5404, 0.5362], ["H", "2i", 0.2516, 0.9671, 0.7326], ["H", "2i", 0.2708, 0.0307, 0.8676], ["H", "2i", 0.2863, 0.1988, 0.2912], ["H", "2i", 0.2964, 0.6779, 0.9679], ["H", "2i", 0.2988, 0.4473, 0.3946], ["H", "2i", 0.3695, 0.3695, 0.25], ["H", "2i", 0.4703, 0.6886, 0.043], ["H", "2i", 0.4866, 0.2846, 0.6858], ["H", "2i", 0.4998, 0.3433, 0.8221], ["O", "2i", 0.1337, 0.6126, 0.855], ["O", "2i", 0.1487, 0.212, 0.9764], ["O", "2i", 0.2845, 0.2264, 0.13], ["N", "2i", 0.3086, 0.7036, 0.0182], ["Cl", "2i", 0.1442, 0.9182, 0.4051]]}}, "values": {"formation_energy_eV_per_atom": -0.321, "energy_above_hull_meV_per_atom": 162, "cohesive_energy_eV_per_atom": 4.76, "band_gap_eV": 3.91, "gap_is_direct": false, "least_direct_gap_eV": 3.97, "density_g_per_cm3": 1.44, "volume_Å3_per_atom": 9.26, "magnetic_order": "none", "covalent_groups_of_non_metals_per_formula_unit": {"C10H18O4": 1, "C7H6ClNO": 2}, "dimensions_of_bonding": 0, "is_polar": false, "nearest_neighbours_Å": {"H–N": 1.01, "H–O": 1.02, "C–H": 1.08, "C–O": 1.23, "C–C": 1.39, "C–Cl": 1.74}, "neighbours": {"C1, C2, C9 and C10": "2 H at 1.09 to 1.10 Å (105 to 107° apart) and 2 C at 1.50 to 1.52 Å (C–C–C 112 to 115°)", "C3": "1 O at 1.25 Å, 1 N at 1.33 Å and 1 C at 1.48 Å", "C4": "2 O at 1.23 and 1.32 Å (124° apart) and 1 C at 1.50 Å", "C5, C6, C11 and C12": "1 H at 1.08 to 1.09 Å and 2 C at 1.39 to 1.40 Å (C–C–C 119 to 121°)", "C7": "3 C (2 at 1.40 and 1 at 1.48 Å)", "C8": "2 C at 1.39 Å (121° apart) and 1 Cl at 1.74 Å", "H1, H2, H3, H4, H6, H7, H8, H9, H11, H12, H14 and H15": "1 C at 1.08 to 1.10 Å", "H5": "1 O at 1.02 Å, facing 1 O at 1.54 Å (O–H···O 168°)", "H10": "1 N at 1.02 Å, facing 1 O at 2.00 Å (N–H···O 164°)", "H13": "1 N at 1.01 Å, facing 1 O at 2.10 Å (N–H···O 149°)", "O1 and O2": "1 C at 1.23 to 1.25 Å", "O3": "1 H at 1.02 Å and 1 C at 1.32 Å", "N": "2 H at 1.01 and 1.02 Å (119° apart) and 1 C at 1.33 Å", "Cl": "1 C at 1.74 Å"}, "lowest_mixture_of_other_formulas": [{"formula": "C", "share_of_atoms": 0.336}, {"formula": "H2O", "space_group": "R-3", "share_of_atoms": 0.281, "formation_energy_eV_per_atom": -1.067, "structure_is_from": "the Materials Project"}, {"formula": "CH4", "space_group": "I-43m", "share_of_atoms": 0.195, "formation_energy_eV_per_atom": -0.258, "structure_is_from": "the Materials Project"}, {"formula": "NH4Cl", "space_group": "P-43m", "share_of_atoms": 0.188, "formation_energy_eV_per_atom": -0.706, "structure_is_from": "the Materials Project"}], "energy_above_that_mixture_meV_per_atom": 162}, "measured": ["Measured at 180 K: a = 5.084 Å, b = 8.313 Å, c = 15.964 Å, α = 77.76°, β = 89.77° and γ = 74.35° (Edwards et al., CrystEngComm, 2006; COD 7203487). The relaxed volume is 6.5% smaller. In the measured cell, the relaxed fractional coordinates put every atom but H within 0.12 Å of its measured place, and every H within 0.22 Å. A measured place of H is often rough, above all where it was found with X-rays, which hardly see H and put it too near the atom that it is bonded to."], "notes_on_the_results": {"notes": ["DFT reaches this structure both by itself and after a learned potential has taken the relaxation's first steps. No distortion of lower symmetry was looked for, except any that an order of spins or orbitals brings, so the crystal may be unstable against one.", "Its volume ends 6% smaller than in the measured structure from which it began. The calculation leaves out thermal and zero-point expansion.", "The strongest bonds, judged by their lengths, form separate C₁₀H₁₈O₄ and C₇H₆ONCl groups, and the shortest contact between those is H–O at 1.54 Å. Between atoms other than H it is O–O at 2.54 Å.", "No moments survive from a start with parallel spins.", "The band gap is indirect, from the zone-boundary point k = (0, 0.5, 0) to the zone-boundary point k = (0.5, 0, −0.5). The least direct gap lies at a point near k = (0.5, 0.27, 0.25). Here k is in the reciprocal axes of the conventional cell."]}, "run_times": {"relaxation_and_ground_state": ["The learned potential PET-MAD, first guess at the structure, which DFT may not use (64 atoms): 51 s on 4 vCPUs (AMD EPYC).", "r²SCAN+rVV10 single point, 2 runs (64 atoms, 18 k-points, spin-polarised): 16 to 21 s each on 16 vCPUs (AMD EPYC).", "r²SCAN+rVV10 relaxation, 4 runs (64 atoms): from 13 s (24 k-points, 2 steps) to 40 s (18 k-points, 14 steps) on 16 vCPUs (AMD EPYC), summing to 1.8 min.", "r²SCAN+rVV10 single point with band energies, 2 runs (64 atoms, 24 k-points): 21 s (bands at 75 k-points) and 24 s (bands at 67 k-points) on 16 vCPUs (AMD EPYC).", "Together these used 55 vCPU-minutes."]}}